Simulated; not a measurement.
{"formula": "TlGa(SeO4)2", "space_group": "C2/m", "property": "band gap", "method": {"name": "HSE06, without phonons or spin–orbit coupling, but for the values that name the coupling", "program": "dft", "known_error": "In our tests on crystals other than halides to which it gave 4 to 6 eV, HSE06 missed 14 measured band gaps by 0.4 eV on average, nearly always too narrow, and 28 edges of absorption by as much, either way."}, "notes": ["HSE06's band edges were sought on its k-mesh, at points where the ground state's bands lie at or near their edges, and where its own levels pointed to a narrower gap. So a place that symmetry doesn't fix is usually taken from those bands, and is only rough.", "The change that spin–orbit coupling makes to the gap is from HSE06 made self-consistent with it.", "Coordinates of k are in the reciprocal axes of the conventional cell."], "structure": {"cell": {"a": 8.254, "b": 5.38, "c": 8.275, "beta": 96.23}, "sites": [["Tl", "2a", 0, 0, 0], ["Ga", "2c", 0, 0, 0.5], ["Se", "4i", 0.3767, 0, 0.6899], ["O", "4i", 0.2359, 0, 0.5327], ["O", "4i", 0.3146, 0, 0.8684], ["O", "8j", 0.0053, 0.2523, 0.326]], "relaxed_in": "r²SCAN", "starting_structure": "a calculated one from the Alexandria database"}, "values": {"band_gap_eV": 4.55, "gap_type": "indirect", "valence_top_at": "near k = (0.03, 0.46, −0.49)", "conduction_bottom_at": "zone-boundary point k = (0, 0, 0.5)", "least_direct_gap_eV": 4.82, "least_direct_gap_at": "zone-boundary point k = (0, 0, 0.5)", "band_gap_with_spin_orbit_eV": 4.52, "least_direct_gap_with_spin_orbit_eV": 4.79}, "ground_state": {"method": "r²SCAN", "program": "dft", "energy_above_hull_meV_per_atom": 0, "band_gap_eV": 3.69, "band_gap_with_spin_orbit_eV": 3.67, "magnetic_order": "none"}, "run_times": {"this_property": ["HSE06 single point with band energies, 2 runs (12 atoms): 7 s (18 k-points, bands at 2 k-points) and 10 s (30 k-points, bands at 5 k-points) on 16 vCPUs.", "HSE06+SOC single point with band energies (12 atoms, 18 k-points, bands at 2 k-points): 68 s on 16 vCPUs (Intel Xeon).", "Together these used 23 vCPU-minutes."]}}